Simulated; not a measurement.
{"formula": "Ta2NbMoB4", "space_group": "Amm2", "property": "relaxed structure and formation energy", "method": {"name": "r²SCAN", "program": "dft", "known_error": "On alloys and other crystals with few anions or none in our tests, it missed measured formation enthalpies by 0.05 eV per atom and volumes by 1.5% on average. Its competing phases and elements may have used one too. Put on one zero, their energies agreed within 0.13 meV per atom in nine of ten, but about one magnetic run in fifty ended in another state."}, "notes": ["A learned potential took the relaxation's first steps, and DFT finished it. No distortion of lower symmetry was looked for, except any that an order of spins or orbitals brings, so the crystal may be unstable against one.", "The values with spin–orbit coupling rest on a further run, with no atom moved. All the others leave it out.", "The hull is built from a list of measured and predicted phases of these elements, in the same method. Most of those were relaxed by a learned potential and then loosely by DFT, which in a few left the potential's cell as it was.", "In our tests the cohesive energies of 22 transition metals missed by 0.4 eV per atom on average, and a compound carries its elements' errors in proportion.", "The states at the Fermi level are averaged over about 0.1 eV.", "A label such as B1 counts that element's sites, in the structure's order.", "Our list of phases has no other structure of this formula, so none was compared."], "structure": {"cell": {"a": 6.283, "b": 3.256, "c": 8.627}, "sites": [["Ta", "4c", 0.2527, 0, 0], ["Nb", "2a", 0, 0, 0.2914], ["Mo", "2b", 0.5, 0, 0.2908], ["B", "2a", 0, 0, 0.5858], ["B", "2b", 0.5, 0, 0.5875], ["B", "4c", 0.2518, 0, 0.7061]], "relaxed_in": "r²SCAN", "before_relaxation": {"source": "a calculated one, made by putting other elements into a structure from the Materials Project or the Crystallography Open Database and relaxing it with the learned potential PET-OMat", "space_group": "Amm2", "cell": {"a": 6.315, "b": 3.267, "c": 8.656}, "sites": [["Ta", "4c", 0.2528, 0, 0], ["Nb", "2a", 0, 0, 0.2911], ["Mo", "2b", 0.5, 0, 0.2909], ["B", "2a", 0, 0, 0.586], ["B", "2b", 0.5, 0, 0.5879], ["B", "4c", 0.2523, 0, 0.7052]]}}, "values": {"formation_energy_eV_per_atom": -0.788, "energy_above_hull_meV_per_atom": 2, "cohesive_energy_eV_per_atom": 7.38, "band_gap_eV": 0.0, "states_at_fermi_level_per_eV_per_atom": 0.28, "unenhanced_sommerfeld_coefficient_mJ_per_K2_per_mol_of_atoms": 0.67, "density_g_per_cm3": 11.18, "volume_Å3_per_atom": 11.03, "magnetic_order": "none", "formation_energy_with_spin_orbit_eV_per_atom": -0.788, "band_gap_with_spin_orbit_eV": 0.0, "states_at_fermi_level_with_spin_orbit_per_eV_per_atom": 0.29, "dimensions_of_bonding": 3, "is_polar": true, "nearest_neighbours_Å": {"B–B": 1.87, "Mo–B": 2.37, "Ta–B": 2.37, "Nb–B": 2.39}, "neighbours": {"Ta": "7 B at 2.37 to 2.54 Å, 3 Mo (2 at 2.88 and 1 at 2.95 Å), 3 Nb (2 at 2.90 and 1 at 2.97 Å) and 4 Ta (1 at 3.11, 1 at 3.18 and 2 at 3.26 Å)", "Nb": "7 B (4 at 2.39, 2 at 2.41 and 1 at 2.54 Å), 6 Ta (4 at 2.90 and 2 at 2.97 Å), 2 Mo at 3.14 Å and 2 Nb at 3.26 Å", "Mo": "7 B (4 at 2.37, 2 at 2.39 and 1 at 2.56 Å), 6 Ta (4 at 2.88 and 2 at 2.95 Å), 2 Nb at 3.14 Å and 2 Mo at 3.26 Å", "B1": "2 B at 1.89 Å (113° apart), 4 Ta at 2.39 Å and 3 Nb (2 at 2.41 and 1 at 2.54 Å)", "B2": "2 B at 1.87 Å (113° apart), 4 Ta at 2.37 Å and 3 Mo (2 at 2.39 and 1 at 2.56 Å)", "B3": "2 B at 1.87 and 1.89 Å (113° apart), 2 Mo at 2.37 Å, 2 Nb at 2.39 Å and 3 Ta (2 at 2.41 and 1 at 2.54 Å)"}, "lowest_mixture_of_other_formulas": [{"formula": "TaMoB2", "space_group": "Amm2", "share_of_atoms": 0.5, "formation_energy_eV_per_atom": -0.71, "structure_is_from": "the Materials Project"}, {"formula": "TaNbB2", "space_group": "Amm2", "share_of_atoms": 0.5, "formation_energy_eV_per_atom": -0.87, "structure_is_from": "OQMD"}], "energy_above_that_mixture_meV_per_atom": 2}, "notes_on_the_results": {"notes": ["The formation energy is relative to bcc Ta, bcc Nb, bcc Mo and α-rhombohedral B.", "No lower state came from starting with parallel or opposed spins."]}, "run_times": {"relaxation_and_ground_state": ["The learned potential PET-MAD, first guess at the structure, which DFT may not use (8 atoms): 12 s on 4 vCPUs (AMD EPYC).", "r²SCAN single point, 7 runs (8 atoms): from 9 s (120 k-points, spin-polarised) to 23 s (1,024 k-points) on 4 vCPUs (AMD EPYC), summing to 1.8 min.", "r²SCAN single point, 4 runs (16 atoms, spin-polarised, light settings): from 13 s to 18 s (both of those: 200 k-points) on 16 vCPUs (AMD EPYC), summing to 61 s.", "r²SCAN relaxation (8 atoms, 432 k-points, 6 steps): 11 s on 16 vCPUs (AMD EPYC).", "r²SCAN single point with band energies (8 atoms, 540 k-points, bands at 396 k-points): 10 s on 16 vCPUs (AMD EPYC).", "r²SCAN single point with density of states (8 atoms, 300 k-points, 2,400-point k-mesh for the density of states): 11 s on 16 vCPUs (AMD EPYC).", "r²SCAN+SOC single point with density of states (8 atoms, 300 k-points, 2,400-point k-mesh for the density of states): 37 s on 16 vCPUs (AMD EPYC).", "Together these used 42 vCPU-minutes."]}}